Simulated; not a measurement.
{"formula": "ZrNbAs", "space_group": "Pmmn", "property": "relaxed structure and formation energy", "method": {"name": "r²SCAN", "program": "dft", "known_error": "On compounds other than oxides and halides in our tests, it missed measured formation enthalpies by 0.06 eV per atom and volumes by 1.6% on average. Its competing phases and elements may have used any of our builds. Put on one zero, their energies agreed within 0.13 meV per atom in nine of ten, but about one magnetic run in fifty ended in another state."}, "notes": ["A learned potential took the relaxation's first steps, and DFT finished it. No distortion of lower symmetry was looked for, except any that an order of spins or orbitals brings, so the crystal may be unstable against one.", "The hull is built from a list of measured and predicted phases of these elements, in the same method. Most of those were relaxed by a learned potential and then loosely by DFT, which in a few left the potential's cell as it was.", "In our tests the cohesive energies of 22 transition metals missed by 0.4 eV per atom on average, and a compound carries its elements' errors in proportion.", "The states at the Fermi level are averaged over about 0.1 eV.", "The formation energy is relative to ω-Zr (lower in r²SCAN than its usual form), bcc Nb and black As (not its usual form)."], "values": {"formation_energy_eV_per_atom": -0.93, "energy_above_hull_meV_per_atom": 61, "cohesive_energy_eV_per_atom": 5.93, "band_gap_eV": 0.0, "states_at_fermi_level_per_eV_per_atom": 0.52, "unenhanced_sommerfeld_coefficient_mJ_per_K2_per_mol_of_atoms": 1.22, "density_g_per_cm3": 7.8, "volume_Å3_per_atom": 18.38, "magnetic_order": "none", "dimensions_of_bonding": 3, "is_polar": false, "nearest_neighbours_Å": {"Nb–Nb": 2.73, "Nb–As": 2.74, "Zr–As": 2.78}, "neighbours": {"Zr": "5 As (1 at 2.78 and 4 at 2.81 Å), 4 Nb (2 at 3.19 and 2 at 3.38 Å) and 6 Zr (4 at 3.45 and 2 at 3.66 Å)", "Nb": "4 Nb at 2.73 Å, 4 As (2 at 2.74 and 2 at 2.81 Å) and 4 Zr (2 at 3.19 and 2 at 3.38 Å)", "As": "4 Nb (2 at 2.74 and 2 at 2.81 Å) and 5 Zr (1 at 2.78 and 4 at 2.81 Å)"}, "lowest_mixture_of_other_formulas": [{"formula": "Zr3As2", "space_group": "Pnma", "share_of_atoms": 0.556, "formation_energy_eV_per_atom": -1.201, "structure_is_from": "the Materials Project"}, {"formula": "Nb3As", "space_group": "P4_2/n", "share_of_atoms": 0.444, "formation_energy_eV_per_atom": -0.508, "structure_is_from": "the Materials Project"}], "energy_above_that_mixture_meV_per_atom": -37}, "structure": {"origin_choice": 2, "cell": {"a": 3.658, "b": 4.058, "c": 7.428}, "sites": [["Zr", "2a", 0.25, 0.25, 0.142], ["Nb", "2b", 0.25, 0.75, 0.5061], ["As", "2a", 0.25, 0.25, 0.7679]], "relaxed_in": "r²SCAN", "before_relaxation": {"source": "a calculated one from the Alexandria database", "space_group": "Pmmn", "origin_choice": 2, "cell": {"a": 3.649, "b": 4.111, "c": 7.439}, "sites": [["Zr", "2a", 0.25, 0.25, 0.1427], ["Nb", "2b", 0.25, 0.75, 0.5069], ["As", "2a", 0.25, 0.25, 0.7684]]}}, "notes_on_the_results": {"notes": ["Through its 5 As, Zr shares edges with 8 Zr and 4 Nb, and corners with 4 Zr (Zr–As–Zr 152°) and 12 Nb. Through its 4 As, Nb shares edges with 4 Zr and 4 Nb, and corners with 12 Zr and 4 Nb (Nb–As–Nb 84 to 92°).", "The crystal lies 61 meV per atom above another structure of this formula, one built by analogy with a form of ZrNbP, in space group Pnma. That structure has a formation energy of −0.991 eV per atom and 18.3 Å³ per atom, and is listed with 12 atoms in its primitive cell. On its own mesh of k-points, that structure's gap is zero in r²SCAN.", "No lower state came from starting with parallel or opposed spins."]}, "run_times": {"relaxation_and_ground_state": ["The learned potential PET-MAD, first guess at the structure, which DFT may not use (6 atoms): 9 s on 4 vCPUs (AMD EPYC).", "r²SCAN single point, 10 runs: from 6 s (6 atoms, 320 k-points, light settings) to 20 s (12 atoms, 160 k-points, spin-polarised, light settings) on 4 vCPUs, summing to 2.1 min.", "r²SCAN single point, 3 runs (12 atoms, spin-polarised, light settings): from 13 s (150 k-points) to 20 s (160 k-points) on 16 vCPUs (Intel Xeon), summing to 48 s.", "r²SCAN relaxation (6 atoms, 392 k-points, 6 steps): 19 s on 4 vCPUs (AMD EPYC).", "r²SCAN relaxation (6 atoms, 800 k-points, 5 steps): 15 s on 16 vCPUs (Intel Xeon).", "r²SCAN single point with band energies (6 atoms, 392 k-points, bands at 335 k-points): 11 s on 16 vCPUs (Intel Xeon).", "Together these used 30 vCPU-minutes."]}}